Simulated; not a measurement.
{"formula": "TlCoPaSe3", "space_group": "Cmcm", "property": "orbital make-up of the electronic states", "method": {"name": "r²SCAN+rVV10, with Löwdin's projections of the states", "program": "our DFT code", "known_error": "In our tests on 61 crystals, our DFT code and VASP agreed within 0.05 eV on a centre and 1 point on a share nine times in ten, but another choice of orbitals often changes a share by 10 to 60% of itself, and typically moves a centre by 0.1 eV, or by 0.3 for an early metal's d and 0.7 for a metal's p."}, "notes": ["Our DFT code projects the states on free atoms' orbitals, made orthogonal by Löwdin's method, and our own script averages over energy, so counts and shares are approximate.", "A shell's centre is the mean energy of the middle 80% of its filled states, over all its element's atoms, and its marks are the means around their 10% and 90% points. Its count includes its share of the bonds, so a formally empty shell has one too.", "Energies are from the Fermi level, and states are counted down to −12 eV, or −17 for Tl 6s, Tl 6p, Pa 6d and Se 4p. A shell may have gaps between its marks, so its centre is a mean and needn't be a level. Weight in a distant band can pull a mark far out, and the centre too.", "In reality the 5f states of Pa are much changed by spin–orbit coupling and by correlation, which are left out, so their figures are only a rough guide.", "Densities of states are of both spins, and are converged to about 5%, except beside narrow peaks and in dips. Those at the Fermi level are averaged over about 0.1 eV, so beside a steep edge they take in its tail.", "The rest of the states lies in shells that aren't named, such as most elements' outer s, or in no orbital, as between the atoms. Most metals' empty p shells aren't projected on, so their neighbours' counts and shares take in part of that weight.", "The d shell of Pa is wide enough to take in part of the neighbours' states, so its weight in the filled states and at the Fermi level can be too high.", "These states are calculated without spin–orbit coupling, which would split Se 4p and Tl 6p.", "The remaining notes are on the crystal's structure and ground state.", "Few compounds of Pa have been made, so a missing competing phase is likelier than usual.", "A partly filled 5f shell has several states in r²SCAN, and a calculation can end in one that is up to 0.1 eV per atom above the lowest, with another gap and another ranking of the magnetic orders.", "r²SCAN puts the filled 5f levels of protactinium too high and the empty ones too low, which can close a gap, and then makes its magnetic order unreliable.", "r²SCAN+rVV10 can give a metal moments that are too large, or that the real one lacks, and can choose the wrong order.", "r²SCAN puts the magnetic metals Cr, Fe and Co too low in energy beside many of their compounds, so this crystal's energy above the hull may be too high."], "caution": "The crystal's structure or ground state is in some doubt; see the notes after the results.", "values": {"filled_shells": {"Tl 6s": {"electrons_per_atom": 1.9, "centre_eV": -5.53, "lower_mark_eV": -7.1, "upper_mark_eV": -2.6}, "Tl 6p": {"electrons_per_atom": 0.9, "centre_eV": null, "lower_mark_eV": null, "upper_mark_eV": -2.0}, "Co 3d": {"electrons_per_atom": 7.7, "centre_eV": -2.47, "lower_mark_eV": -4.4, "upper_mark_eV": -0.9}, "Pa 6d": {"electrons_per_atom": 2.9, "centre_eV": null, "lower_mark_eV": null, "upper_mark_eV": -1.3}, "Pa 5f": {"electrons_per_atom": 1.8, "centre_eV": -1.6, "lower_mark_eV": -4.0, "upper_mark_eV": -0.2}, "Se 4p": {"electrons_per_atom": 4.4, "centre_eV": -3.73, "lower_mark_eV": -5.6, "upper_mark_eV": -2.0}}, "states_at_the_fermi_level_per_eV_per_atom": 0.2, "mean_states_per_eV_per_atom_in_ranges_from_the_fermi_level": {"−1.5 to 0 eV": 0.45, "−0.3 to 0 eV": 0.34, "0 to 0.3 eV": 0.25, "0 to 1.5 eV": 1.52}, "shares_at_the_fermi_level_percent": {"Co 3d": 35, "Pa 5f": 34, "Pa 6d": 14, "Se 4p": 10, "Tl 6p": 3, "the rest": 4}, "states_at_the_fermi_level_per_eV_per_atom_of_its_element": {"Tl 6s": 0.003, "Tl 6p": 0.032, "Co 3d": 0.41, "Pa 6d": 0.17, "Pa 5f": 0.41, "Se 4p": 0.039}}, "structure": {"cell": {"a": 3.89, "b": 15.019, "c": 10.346}, "sites": [["Tl", "4c", 0, 0.2509, 0.25], ["Co", "4c", 0, 0.5328, 0.25], ["Pa", "4a", 0, 0, 0], ["Se", "4c", 0, 0.9303, 0.25], ["Se", "8f", 0, 0.3688, 0.565]], "relaxed_in": "r²SCAN+rVV10", "starting_structure": "a calculated one from the Alexandria database"}, "ground_state": {"method": "r²SCAN+rVV10", "program": "our DFT code", "energy_above_hull_meV_per_atom": 31, "magnetic_order": "ferrimagnetic", "kind_of_order_is_decided_in_this_method": false}, "notes_on_the_results": {"notes": ["Part of Tl 6p lies far down, among the s bands, which pull its lower mark down to −13.7 eV, and can pull its centre too, which comes out at −5.61 eV, so neither is given as a value.", "Part of Pa 6d lies far down, among the s bands, which pull its lower mark down to −13.1 eV, and can pull its centre too, which comes out at −4.70 eV, so neither is given as a value.", "Within 1.5 eV of the Fermi level the density of states, per eV and atom and averaged over about 0.1 eV, is highest (2.81) at +1.15 eV. Within 1.5 eV of the Fermi level it is lowest (0.14) at −0.50 eV.", "The remaining notes are on the crystal's structure and ground state.", "The ground state's moments on protactinium are the spins alone, without the orbital moments that spin–orbit coupling brings. The real moments on protactinium, and their order, may be quite different, or they may vanish.", "The magnetic order is undecided, since the lowest states are too close to rank with confidence.", "The ground state's bands, in r²SCAN+rVV10, touch or overlap only slightly, and that functional can close a real gap."]}, "run_times": {"this_property": ["Our DFT code, r²SCAN+rVV10 single point with density of states (12 atoms, 400 k-points, 2,023-point k-mesh for the density of states, spin-polarised): 5.3 min on 16 vCPUs (Intel Xeon)."]}}